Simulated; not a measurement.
{"formula": "RbTlCuBr6", "space_group": "P1", "property": "electric field gradients and quadrupole couplings", "method": {"name": "r²SCAN+U+rVV10 (U = 3 eV on Cu)", "program": "dft", "known_error": "In our tests on 74 crystals, none a known magnet or with a U, 83 quadrupole couplings lay typically 10% from the measured ones, but small ones can be far off, and in four salts with nearly degenerate d orbitals Fe's Mössbauer splittings were mostly 1.6 to 3 times too large."}, "notes": ["The gradients are for atoms at rest. Vzz is the tensor's principal value of largest size. A coupling is the size of eQVzz/h, for the isotope's tabulated quadrupole moment Q (Stone, IAEA, INDC(NDS)-0833, 2021). A site's number counts its element's sites in the structure's order.", "Spin–orbit coupling is left out, which can move the gradients at and beside Tl. In our tests it moved some heavy elements' by next to nothing, and Bi's in Bi₂Se₃ by over half.", "We haven't compared a gradient at Tl with measurement, so the known error doesn't cover it.", "The gradients are those of the magnetic state, whose order, uneven filling of the orbitals or slight distortion can give a site a gradient or an asymmetry that the structure's symmetry forbids. Where it makes a site's atoms differ, the largest is given. An NQR line leaves out the hyperfine field of that order, which would split it.", "The remaining notes are on the crystal's structure and ground state.", "In our tests on five chlorides and bromides, the gap in r²SCAN with a U was up to 1.5 eV too narrow.", "r²SCAN+U+rVV10 can choose the wrong magnetic order, or give one to a crystal that really has none.", "Where Cu is beyond divalent, the gap and the moments can be false: r²SCAN with a U gave both to LaCuO₃, whose films are paramagnetic metals (Wang et al., arXiv:2504.07369, 2025)."], "caution": "Some of these results are doubtful; see the notes after them.", "values": {"sites": {"Rb": {"Vzz_1e21_V_per_m2": -1.64, "asymmetry": 0.74, "isotope": "87Rb", "quadrupole_coupling_size_MHz": 5.29, "highest_NQR_line_MHz": 2.88}, "Tl": {"Vzz_1e21_V_per_m2": 13.8, "asymmetry": 0.83}, "Cu": {"Vzz_1e21_V_per_m2": 13.5, "asymmetry": 0.62, "Vzz_axis": "towards a neighbouring Br", "isotope": "63Cu", "quadrupole_coupling_size_MHz": 71.7, "highest_NQR_line_MHz": 38.0}, "Br1": {"Vzz_1e21_V_per_m2": -25.3, "asymmetry": 0.65, "isotope": "79Br", "quadrupole_coupling_size_MHz": 189, "highest_NQR_line_MHz": 101}, "Br2": {"Vzz_1e21_V_per_m2": 29.1, "asymmetry": 0.93, "isotope": "79Br", "quadrupole_coupling_size_MHz": 217, "highest_NQR_line_MHz": 123}, "Br3": {"Vzz_1e21_V_per_m2": -27.5, "asymmetry": 0.55, "isotope": "79Br", "quadrupole_coupling_size_MHz": 206, "highest_NQR_line_MHz": 108}, "Br4": {"Vzz_1e21_V_per_m2": 45.0, "asymmetry": 0.16, "isotope": "79Br", "quadrupole_coupling_size_MHz": 336, "highest_NQR_line_MHz": 169}, "Br5": {"Vzz_1e21_V_per_m2": -28.2, "asymmetry": 0.66, "isotope": "79Br", "quadrupole_coupling_size_MHz": 211, "highest_NQR_line_MHz": 113}, "Br6": {"Vzz_1e21_V_per_m2": 26.8, "asymmetry": 0.7, "isotope": "79Br", "quadrupole_coupling_size_MHz": 200, "highest_NQR_line_MHz": 108}}}, "structure": {"cell": {"a": 6.715, "b": 6.747, "c": 7.082, "alpha": 94.94, "beta": 98.42, "gamma": 109.32}, "sites": [["Rb", "1a", 0, 0, 0], ["Tl", "1a", 0.5999, 0.3683, 0.4954], ["Cu", "1a", 0.2175, 0.6868, 0.5618], ["Br", "1a", 0.2716, 0.4698, 0.289], ["Br", "1a", 0.3427, 0.0638, 0.6933], ["Br", "1a", 0.5174, 0.6449, 0.7736], ["Br", "1a", 0.5715, 0.073, 0.2174], ["Br", "1a", 0.8986, 0.7172, 0.3703], ["Br", "1a", 0.9593, 0.4278, 0.7592]], "relaxed_in": "r²SCAN+U+rVV10 (U = 3 eV on Cu)", "starting_structure": "a calculated one from the Alexandria database"}, "ground_state": {"method": "r²SCAN+U+rVV10", "program": "dft", "energy_above_hull_meV_per_atom": 47, "magnetic_order": "antiferromagnetic"}, "notes_on_the_results": {"notes": ["By Löwdin's projections, Cu's d orbitals hold 9.53 electrons, and dxy + dx²−y² − (dxz + dyz)/2 − dz² is +0.39, with z along the axis of Vzz. These counts move charge from anions to cations, so they compare only between sites with like neighbours, and to about 0.03 electron. A positive imbalance makes Vzz more positive, but uneven p orbitals, which aren't counted, often outweigh it.", "Where the asymmetry is near 1, Vzz's sign and axis say little.", "The remaining notes are on the crystal's structure and ground state.", "The electrons with a U may settle in several states, and this is the lowest that a search found in this cell."]}, "run_times": {"this_property": ["r²SCAN+U+rVV10 single point with electric field gradients (18 atoms, 72 k-points, spin-polarised): 70 s on 16 vCPUs (Intel Xeon).", "r²SCAN+U+rVV10 single point (18 atoms, 72 k-points, spin-polarised): 2.5 min on 16 vCPUs (Intel Xeon).", "Together these used 58 vCPU-minutes."]}}